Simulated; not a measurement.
{"formula": "Eu2Mg(BO3)2", "space_group": "C2/m", "property": "effective masses", "method": {"name": "r²SCAN without spin–orbit coupling or phonons, as the bare bands' conductivity masses, averaged over each edge's carriers at 300 K", "program": "The DFT code and BoltzTraP2 26.3.1", "known_error": "We have no test on magnets or on bands as narrow as its holes', whose masses depend strongly on the functional, and whose real carriers often hop as small polarons."}, "notes": ["A carrier's mass is the harmonic mean over directions.", "The distance to the next band is the least at one k-point, among the states within 0.1 eV of the edge.", "A density-of-states mass is that of one band with both spins which would hold as many carriers.", "Spin–orbit coupling on its heavy atoms can change the masses markedly.", "The moments are held in their order, which a real crystal may have lost at 300 K. Another order, even of nearly the same energy, can halve or double a heavy mass.", "Values are capped at 50 mₑ. A heavier mass is only rough, and the interpolation's noise can make it far too light.", "r²SCAN puts europium's filled 4f states too high, so the holes here may be theirs where a real crystal's aren't.", "The remaining notes are on the crystal's structure and ground state.", "r²SCAN can make the volume of a compound of divalent Eu 5% too small.", "r²SCAN puts europium's filled 4f states too high, so the real gap may be much wider than r²SCAN's.", "r²SCAN can choose the wrong magnetic order, or give one to a crystal that really has none."], "caution": "Some of these results are doubtful; see the notes after them.", "structure": {"cell": {"a": 9.037, "b": 5.139, "c": 6.088, "beta": 118.91}, "sites": [["Eu", "4i", 0.2082, 0, 0.6798], ["Mg", "2a", 0, 0, 0], ["B", "4i", 0.4368, 0, 0.2342], ["O", "4i", 0.2676, 0, 0.1612], ["O", "8j", 0.0243, 0.2686, 0.2689]], "relaxed_in": "r²SCAN", "starting_structure": "a calculated one, made by putting other elements into a structure from the Materials Project or the Crystallography Open Database and relaxing it with the learned potential PET-OMat"}, "values": {"electron_mass_mₑ": 1.0, "electron_masses_by_direction_mₑ": {"at 23° from [101]": 0.86, "along b": 0.98, "at 2° from [10−1]": 1.4}, "electron_density_of_states_mass_mₑ": 0.64, "effective_density_of_conduction_states_at_300_K_per_cm3": 1.3e+19, "conduction_bottom_at": "Γ", "distance_to_the_next_conduction_band_of_its_spin_eV": 0.67, "distance_to_the_conduction_bottom_of_the_other_spin_eV": 0.68, "hole_mass_mₑ": 11, "hole_masses_by_direction_mₑ": {"along a": 5.9, "along b": 11, "normal to the ab plane": "over 50"}, "hole_density_of_states_mass_mₑ": 12, "effective_density_of_valence_states_at_300_K_per_cm3": 1e+21, "valence_top_at": "Γ", "distance_to_the_next_valence_band_of_its_spin_eV": 0.0, "distance_to_the_valence_top_of_the_other_spin_eV": "over 3"}, "ground_state": {"method": "r²SCAN", "program": "dft", "energy_above_hull_meV_per_atom": 0, "magnetic_order": "ferromagnetic"}, "notes_on_the_results": {"notes": ["Holes, whose edge lies at Γ: 5.93 mₑ along a, 10.8 along b and 1100 normal to the ab plane, with a harmonic mean of 11.5. Their density-of-states mass, that of one band with both spins which would hold as many carriers as all their valleys do, is 12.0 mₑ. At the edge's own wavevector, the next band of its spin lies 0.01 eV lower. Among the states within 0.1 eV of the edge, that vertical distance falls to zero. The other spin's edge lies about 4.40 eV lower.", "The gap of these bands, 0.60 eV, is well under HSE06's, 2.65, so their edges may be other states than the real ones, or have other shapes.", "The remaining notes are on the crystal's structure and ground state.", "Learned potentials relaxed some other structures of this formula and put them higher, and DFT didn't calculate them, so one may still be lower.", "Going by its formulas, the lowest mixture of competing phases holds more trivalent Eu than the crystal does. r²SCAN binds that ion too weakly, and so puts the crystal too low against that mixture."]}, "run_times": {"this_property": ["r²SCAN single point with band energies, 6 runs (11 atoms, 360 k-points, spin-polarised): from 11 s (bands at 120 k-points) to 55 s (bands at 129 k-points) on 16 vCPUs, summing to 2.1 min.", "BoltzTraP2, band interpolation and Boltzmann transport (11 atoms, 15 bands, 409 irreducible k-points): 18 s on 4 vCPUs (AMD EPYC).", "Together these used 35 vCPU-minutes."]}}